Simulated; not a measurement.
{"material": "amorphous Hf₄₄Ta₂₉Al₂₂Sc₅ oxide", "nominal_atomic_percent": {"Al": 7.31, "Hf": 14.62, "O": 66.78, "Sc": 1.66, "Ta": 9.63}, "how_its_cells_were_made": "The learned potential PET-MAD-S 1.6 cooled 6 melts of about 99 atoms (starting temperature 4100 to 4500 K) at 91 to 99 K/ps, with its pressure corrected to DFT's, to 45% of their starting temperature, and then to 300 K in a few ps. VASP, in r²SCAN+rVV10 without spin, then relaxed each glass's atoms and volume at 0 K. Springs kept the hot anions from pairing. So fast a quench leaves more disorder than a real glass has, and the composition may really crystallise or unmix.", "cell": "Number 3 of 6. One cell's values scatter about the glass's.", "atoms_in_the_cell": {"Al": 7, "Hf": 14, "O": 64, "Sc": 2, "Ta": 9}, "structure": {"method": "A learned potential's quench, last relaxed in r²SCAN+rVV10 by our DFT code.", "cubic_cell_side_angstrom": 10.417, "positions_angstrom": {"Al": [[1.15, 7.27, 7.19], [2.76, 6.35, 1.61], [8.32, 5.25, 2.6], [6.36, 2.63, 9.74], [5.22, 9.31, 3.22], [7.79, 9.41, 3.11], [6.75, 9.77, 6.15]], "Hf": [[6.88, 2.04, 2.81], [4.91, 0.58, 8.36], [1.36, 2.18, 9.13], [3.15, 5.85, 4.93], [6.45, 9.81, 0.38], [6.15, 6.1, 10.09], [3.76, 3.25, 0.58], [8.37, 7.86, 8.36], [2.08, 8.64, 3.58], [8.88, 0.79, 8.1], [0.75, 4.08, 2.89], [10.38, 0.99, 3.43], [2.84, 8.41, 10.06], [9.1, 6.86, 4.99]], "O": [[6.99, 3.81, 6.01], [6.41, 8.36, 2.18], [2.84, 7.97, 5.43], [5.56, 1.97, 4.38], [5.37, 2.67, 8.07], [4.7, 6.53, 6.24], [9.9, 7.52, 0.82], [2.28, 8.4, 8.0], [3.04, 4.01, 9.12], [5.84, 0.26, 2.16], [10.12, 2.8, 4.37], [9.33, 2.36, 6.89], [4.1, 4.16, 6.23], [5.74, 8.9, 7.33], [1.25, 0.12, 4.92], [4.57, 2.64, 2.33], [5.91, 5.25, 8.19], [1.34, 9.66, 10.22], [9.81, 5.49, 3.6], [3.61, 10.15, 3.49], [3.39, 1.86, 5.5], [10.15, 2.35, 1.88], [1.56, 2.72, 7.0], [8.36, 0.77, 3.54], [6.18, 0.95, 6.63], [4.58, 5.15, 3.68], [6.98, 0.61, 9.19], [2.36, 4.55, 1.71], [9.93, 1.45, 9.87], [10.3, 7.12, 8.4], [2.82, 8.3, 1.69], [0.39, 7.58, 5.67], [9.22, 9.48, 9.32], [7.96, 3.21, 9.06], [2.99, 1.2, 8.34], [4.51, 7.73, 3.65], [1.61, 4.43, 4.77], [6.85, 8.07, 9.8], [8.34, 9.87, 1.37], [1.93, 6.57, 0.02], [5.57, 4.11, 0.01], [7.31, 6.23, 3.88], [0.16, 3.89, 9.49], [0.57, 0.5, 7.7], [3.7, 10.05, 6.67], [2.33, 5.89, 7.07], [2.23, 2.04, 0.4], [8.98, 8.44, 3.86], [4.57, 9.5, 9.81], [7.08, 5.84, 1.45], [4.18, 6.93, 8.81], [6.48, 9.5, 4.47], [7.91, 6.88, 6.69], [1.9, 2.16, 3.18], [4.56, 6.35, 1.16], [9.68, 5.08, 6.5], [7.7, 3.7, 3.08], [2.05, 6.6, 3.29], [4.94, 1.62, 10.24], [0.59, 9.75, 2.44], [8.18, 5.96, 9.29], [9.58, 4.73, 1.24], [8.31, 9.63, 6.95], [7.45, 2.26, 0.83]], "Sc": [[7.87, 4.84, 7.55], [0.04, 5.93, 10.04]], "Ta": [[9.18, 3.04, 0.27], [0.15, 3.53, 6.03], [4.03, 8.08, 7.04], [3.98, 5.09, 7.91], [3.62, 1.63, 3.63], [2.1, 0.73, 6.58], [5.71, 6.43, 2.87], [10.09, 9.29, 0.63], [5.53, 2.79, 6.14]]}}, "density": {"method": "The volume that VASP's r²SCAN+rVV10 gave after the learned potential's quench.", "known_error": "It was 4% from the measured density (root mean square) in 45 oxide glasses and dense films.", "g_per_cm3": 7.98}, "thermal_conductivity": {"method": "Calculated by the harmonic theory of Allen and Feldman, in r²SCAN+rVV10 without spin, by our plane-wave PAW DFT code. That relaxed the cell's atoms again at its volume, to 0.003 eV/Å, and found its force constants by perturbation theory, at 500 eV and Γ. They were interpolated to 4×4×4 wavevectors, with the long-ranged forces of the Born charges. A mode's diffusivity sums its couplings to the others by the heat flux, and we gave that sum's delta function a Gaussian's standard deviation of 1.3 meV, which is four spacings of the lower half of the modes. The modes have Bose–Einstein statistics, and the structure is frozen at every temperature. Anharmonicity, the long free paths of sound waves, any electrons' heat and a film's interfaces are left out.", "known_error": "It usually reads low, and it failed its check on films. For about 55 bulk oxide glasses at room temperature, it gave a median 0.8 of the measured value, and 0.65 to 1.1 for eight in ten. About a quarter of those were measured as diffusivities, which we multiplied by our own heat capacities. For 19 oxide and nitride films the median was 0.8 too, but that range was 0.5 to 1.6, and it predicted the changes between one laboratory's films no better than assuming none. In–Zn and In–Ga–Zn oxides read 0.45 to 0.75, and no oxide of Hf or Zr could be checked. Other temperatures are nearly unchecked, and the cold values can be much lower still, as Si₃N₄'s was at 100 K.", "at_300_k_w_per_m_k": 0.81, "along_x_y_and_z_at_300_k_w_per_m_k": [0.799, 0.759, 0.871], "by_temperature_w_per_m_k": {"100 K": 0.376, "150 K": 0.532, "200 K": 0.653, "250 K": 0.744, "300 K": 0.81, "400 K": 0.894, "500 K": 0.942, "600 K": 0.971}}, "dielectric_response": {"method": "Perturbation theory in r²SCAN+rVV10 by our DFT code, on a shifted 2×2×2 mesh, with the ions' part from the harmonic modes at Γ. One soft mode can dominate that part in a cell.", "known_error": "These weren't themselves checked against measurements. In 356 oxide cells both constants were a median 2% above those of a method in VASP, whose static constant erred by about 25% against measured oxides. That one was 1.6 to 1.8 times too high for five of nine films with much La or Zr, and only 0.4 to 0.6 of the four highest measured constants, those of Nb₂O₅, SrTa₂O₆, LaLuO₃ and a bismuth borate.", "electronic_dielectric_constant": 4.27, "static_dielectric_constant": 20.6, "mean_born_charges_e": {"Al": 3.02, "Hf": 5.2, "O": -2.39, "Sc": 4.05, "Ta": 5.68}}, "run_times": ["r²SCAN+rVV10 relaxation, perturbation theory with a field and Allen–Feldman sums in our DFT code (96 atoms): 467 s on 16 vCPUs (AMD EPYC)."]}